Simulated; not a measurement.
{"formula": "SnSbF5", "space_group": "Cc", "property": "lattice thermal conductivity", "of": {"temperature_K": 300}, "method": {"name": "the phonons' Boltzmann equation with three-phonon, four-phonon and isotope scattering, and wave-like tunnelling between branches, on forces from r²SCAN", "program": "The DFT code, phono3py 4.13 and FourPhonon 1.3, with our own scripts for the force constants", "known_error": "In our tests near 300 K, some in PBEsol, crystals that were too anharmonic for this method or had imaginary modes came out at 0.3 to 4 times the measured value."}, "notes": ["The crystal is taken as perfectly ordered, and any mixing of its elements on one kind of site, as in a solid solution, would usually lower the conductivity, and greatly if their masses differ widely.", "An element's sites are numbered in the order in which the structure lists them.", "Wavevectors q are in the reciprocal axes of the conventional cell.", "The values leave out spin–orbit coupling.", "The remaining notes are on the crystal's structure and ground state.", "The gap of a halide in r²SCAN is typically 25 to 35% too narrow, by our tests."], "caution": "Some of these results are doubtful; see the notes after them.", "structure": {"cell": {"a": 7.699, "b": 6.917, "c": 9.104, "beta": 101.02}, "sites": [["Sn", "4a", 0, 0.0091, 0], ["Sb", "4a", -0.0103, 0.5242, 0.7882], ["F", "4a", 0.0809, 0.2272, 0.8633], ["F", "4a", -0.0393, 0.2125, 0.1642], ["F", "4a", 0.1152, 0.4486, 0.6352], ["F", "4a", 0.2395, 0.6439, 0.8765], ["F", "4a", 0.2755, 0.0657, 0.1148]], "relaxed_in": "r²SCAN", "starting_structure": "a calculated one from the Alexandria database"}, "values": {"conductivity_W_per_m_K": null}, "ground_state": {"method": "r²SCAN", "program": "dft", "energy_above_hull_meV_per_atom": 33, "magnetic_order": "none"}, "notes_on_the_results": {"notes": ["The conductivity isn't settled, since at 300 K the calculated widths of its phonons are on average 15.8% of their frequencies, counting none as over 100%, and we trust this perturbation theory only up to 8%. The fitted force constants give no imaginary phonon.", "The solution itself came to 0.81 W/(m K), as a mean over directions. That and the figures below may be far off, and count as no values. In our tests, crystals that were too anharmonic mostly came out at 0.4 to 0.9 times their measured conductivities, but CuI at 4 times. The force constants were fitted to the forces in 142 randomly displaced supercells, with Born charges found by perturbation theory with r²SCAN.", "By direction, the solution came to 0.99 W/(m K) along a, 0.66 along b and 0.64 along c, and its principal values are 0.48, 0.66 and 1.30. The lowest lies 27° from c.", "The heat capacity is 2.18 MJ/(m³ K). In displacements as large as classical thermal motion's, the cubic forces are 21% of the harmonic ones. The strongest bonds set that figure, which says little of a loosely held atom. Over all the modes, most of which carry little heat, the phonons' widths are on average 15.8% of their frequencies. Four-phonon collisions make 29% of the scattering of those that carry the heat.", "Half of the heat is carried by phonons below 34 cm⁻¹, and nine tenths below 366, in a spectrum that reaches 613 and whose widest gap runs from 510 to 580. Half is carried by free paths of over 1.2 nm, in modes that hold 2.3% of the heat capacity. Half is carried by phonons that are faster than 1.4 km/s, and half by those that live longer than 1.1 ps. These medians follow whichever modes still carry the heat, so more scattering can raise them. Those figures are of the mean over directions. In the worst one, half of the heat is carried by modes that hold 1.3% of the heat capacity, and the carriers' velocities have a median component that way of 0.77 km/s, and their lifetimes a median of 0.70 ps. In the best, those are 1.2%, 1.2 km/s and 1.2 ps.", "By frequency, in steps of 50 cm⁻¹ from zero, the shares of the heat are 61, 10, 7, 5, 3, 2, 1, 3, 2 and 4%, with 2% above 500. By branch, counted from the lowest at each wavevector, the first 6 carry 17, 22, 16, 5, 3 and 1%, and the other 36 together 36%.", "These are the 8 modes with the largest shares of the heat on this mesh of 490 wavevectors, each with its number of equivalent wavevectors, its frequency, speed and lifetime, and their joint share: branch 2 at q = (1/7, 0, −1/5), ×2, 10 cm⁻¹, 2.8 km/s, 7.0 ps, 3.1%; branch 3 at q = (0, 0, 1/5), ×2, 20 cm⁻¹, 3.5 km/s, 3.6 ps, 2.8%; branch 1 at q = (1/7, 0, 0), ×2, 7 cm⁻¹, 1.7 km/s, 14 ps, 2.0%; branch 2 at q = (1/7, 0, 0), ×2, 10 cm⁻¹, 1.5 km/s, 18 ps, 2.0%; branch 3 at q = (1/7, 1/7, 0), ×4, 26 cm⁻¹, 3.1 km/s, 1.9 ps, 1.8%; branch 2 at q = (0, 1/7, 1/5), ×4, 17 cm⁻¹, 1.9 km/s, 4.4 ps, 1.7%; branch 3 at q = (0, 1/7, 0), ×2, 16 cm⁻¹, 2.2 km/s, 5.5 ps, 1.5%; branch 2 at q = (1/7, 1/7, 0), ×4, 17 cm⁻¹, 1.8 km/s, 4.7 ps, 1.4%. The modes nearest Γ also stand for the longer waves that the mesh misses, so their shares, and those of the lowest frequencies, depend on the mesh. The four-phonon rates are sampled at random, so the lifetime and share of a mode that is scattered mostly that way can be far off.", "It would be 14% higher without four-phonon scattering, the same with one isotope of each element, and the same by relaxation times, which treat every collision as resisting the flow. Tunnelling between modes gives 72% of it, or 0.59 W/(m K), which is left out of the shares of the heat above. Our own correction for the longest sound waves, which phono3py's mesh samples poorly, gives 3% of the conductivity. In grains of 100 nm, whose walls scatter every phonon, it is 0.80 W/(m K), or 99% as much. That includes 0.59 W/(m K) of tunnelling, which was calculated again with the walls' scattering added to the modes' widths. Of the heat in those grains, tunnelling aside, half is carried below 35 cm⁻¹ and nine tenths below 372, and the lowest three branches carry 53%. With tunnelling, the conductivity within such a grain is 0.98 W/(m K) along a, 0.66 along b and 0.64 along c. Tunnelling isn't calculated again for the mean values without four-phonon scattering and with one isotope of each element, but is held at 0.59 W/(m K).", "By the fitted force constants, the lowest optical mode at Γ is 24 cm⁻¹, with 62% of its kinetic energy on F (17% on F2 and 15% on F3) and 37% on Sn; and the lowest mode of the waves that double the cell, at q = (0, 0, 1/2), is 23 cm⁻¹, with 41% of its kinetic energy on Sn, 37% on F and 23% on Sb. Under 40 cm⁻¹ the fit can be off by tens of cm⁻¹, and can hide a weak instability. A mode can be low because its atoms are heavy, so these shares needn't show which atom is held most loosely.", "At 300 K its phonons are strongly damped. Heat then also shifts their frequencies, which is left out, and can change the value by a third or more.", "A separate calculation of its harmonic spectrum, by frozen waves, found no imaginary mode at its own wavevectors.", "The remaining notes are on the crystal's structure and ground state.", "The crystal's relaxation moved far from the starting structure.", "The crystal lies 33 meV per atom above another structure of this formula, one built by analogy with a form of BaSbF₅, in space group Pbcm."]}, "run_times": {"this_property": ["Drawing of randomly displaced supercells: 2 s on 4 vCPUs (AMD EPYC).", "r²SCAN single point, 104 runs: from 5 s (56 atoms, 2×2×2 k-mesh) to 25 s (70 atoms, 2×2×2 k-mesh) on 16 vCPUs, summing to 19 min.", "r²SCAN single point, 42 runs: from 12 s (42 atoms, 4 k-points) to 24 s (42 atoms, 2×2×2 k-mesh) on 4 vCPUs (Intel Xeon), summing to 12 min.", "r²SCAN DFPT permittivity and Born charges with their ground state (14 atoms, 48 k-points, further k-points of its own for the field's response): 9 s on 16 vCPUs (AMD EPYC).", "phono3py and FourPhonon, phonon Boltzmann transport with three-phonon scattering and randomly sampled four-phonon processes, after a fit of force constants to given forces (14 atoms, 490 three-phonon q-points): 6.4 min on 16 vCPUs (AMD EPYC).", "Together these used 7.6 vCPU-hours."]}}